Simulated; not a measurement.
{"formula": "Ba4HfO6", "space_group": "R-3c", "property": "electronic permittivity and Born charges", "method": {"name": "HSE06 perturbation theory, with the ions held, on the structure from r²SCAN", "program": "dft", "known_error": "In our tests of HSE06 on 19 crystals without moments, the electronic permittivity was typically 2% from the measured one, and at worst 35% too low."}, "notes": ["The indices and the reflectance, at normal incidence, hold well below the gap and above the vibrations, and the polarisability is by Clausius and Mossotti's relation. A single permittivity is a mean over directions, and the single index and the reflectance follow from the mean electronic permittivity. The principal indices are listed lowest first, and the birefringence is their spread.", "Tensors have x along a and y in the plane of a and b, and a Born tensor is that of the atom at its site's listed position, with a row for each direction of the field. An element's sites are numbered in the structure's order.", "The structure's stability wasn't tested in HSE06.", "The values leave out spin–orbit coupling.", "The remaining notes are on the crystal's structure and ground state.", "The gap in r²SCAN is typically 20 to 30% too narrow, by our tests."], "structure": {"cell": {"a": 10.391, "c": 12.909}, "sites": [["Ba", "6a", 0, 0, 0.25], ["Ba", "18e", 0.3612, 0, 0.25], ["Hf", "6b", 0, 0, 0], ["O", "36f", 0.0229, 0.1762, 0.4043]], "relaxed_in": "r²SCAN", "starting_structure": "a calculated one from the Alexandria database"}, "values": {"electronic_permittivity": 3.79, "refractive_index": 1.95, "principal_refractive_indices": [1.93, 1.93, 1.978], "birefringence": 0.047, "reflectance_below_the_gap": 0.103, "electronic_polarisability_Å3_per_formula_unit": 23.1, "electronic_permittivity_tensor": [[3.73, 0, 0], [0, 3.73, 0], [0, 0, 3.91]], "born_charges_e": [{"site": "Ba1", "mean": 2.7, "tensor": [[2.01, 0, 0], [0, 2.01, 0], [0, 0, 4.06]]}, {"site": "Ba2", "mean": 2.68, "tensor": [[2.52, 0, 0], [0, 3.02, 0.45], [0, 0.38, 2.49]]}, {"site": "Hf", "mean": 4.81, "tensor": [[4.64, -0.05, 0], [0.05, 4.64, 0], [0, 0, 5.14]]}, {"site": "O", "mean": -2.59, "tensor": [[-2.24, 0.3, -0.23], [0.31, -2.75, 0.39], [-0.17, 0.34, -2.78]]}]}, "ground_state": {"method": "r²SCAN", "program": "dft", "energy_above_hull_meV_per_atom": 58, "magnetic_order": "none"}, "run_times": {"this_property": ["HSE06 single point (22 atoms, 2×2×2 k-mesh): 15 s on 16 vCPUs (AMD EPYC).", "HSE06 DFPT permittivity and Born charges with their ground state (22 atoms, 2×2×2 k-mesh, further k-points of its own for the field's response): 65 s on 16 vCPUs (AMD EPYC).", "Together these used 21 vCPU-minutes."]}}